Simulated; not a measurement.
{"formula": "Ti3Zn2In", "space_group": "P4/mmm", "property": "magnetic moments under pressure", "method": {"name": "r²SCAN, from cells of slightly less and more volume with the shape and atoms relaxed, at 0 K", "program": "dft", "known_error": "In our tests of r²SCAN on three strongly magnetic metals, the net moment's fall with pressure was within 12% of the measured one in two of them, but three times too small in YFe₂, and in 29 crystals whose d ln m/d ln V was 1 or more, another meta-GGA found no magnetic order in half, and typically differed by a factor of two in the rest."}, "notes": ["The remaining notes are on the crystal's structure and ground state.", "r²SCAN can give a metal moments that are too large, or that the real one lacks, and can choose the wrong order."], "caution": "The crystal's structure or ground state is in some doubt; see the notes after the results.", "values": {"log_moment_slope_with_log_volume": 0.94, "hydrostatic_bulk_modulus_GPa": 109}, "structure": {"cell": {"a": 2.878, "c": 12.069}, "sites": [["Ti", "1a", 0, 0, 0], ["Ti", "2g", 0, 0, 0.3119], ["Zn", "2h", 0.5, 0.5, 0.1576], ["In", "1d", 0.5, 0.5, 0.5]], "relaxed_in": "r²SCAN", "starting_structure": "a calculated one from the Alexandria database"}, "ground_state": {"method": "r²SCAN", "program": "dft", "energy_above_hull_meV_per_atom": 16, "magnetic_order": "antiferromagnetic", "kind_of_order_is_decided_in_this_method": false}, "notes_on_the_results": {"notes": ["With 2% less and more volume (steps of 0.02 in ln V), and the shape and atoms relaxed, in the same magnetic order, the pressure changes by +2.28 and −2.08 GPa, which is a bulk modulus of 109 GPa. Each 1% of volume changes a by 0.33% and c by 0.34%.", "The integral of the spin density's size, which is 0.54 μB per atom, changes by −1.80% when squeezed and by +1.94% when stretched, so d ln m/d ln V is 0.94.", "The remaining notes are on the crystal's structure and ground state.", "The magnetic order is undecided, since the lowest states are too close to rank with confidence."]}, "run_times": {"this_property": ["r²SCAN relaxation in a fixed cell, 5 runs (12 atoms, 450 k-points, spin-polarised): from 13 s (1 step) to 27 s (4 steps) on 16 vCPUs (AMD EPYC), summing to 1.7 min."]}}